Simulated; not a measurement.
{"formula": "PbTe", "space_group": "Pm-3m", "property": "surface energy and work function", "of": {"face": "(2 2 1)", "termination": "half a plane of Pb, with Te at 0.66 Å beneath it as cut"}, "method": {"name": "r²SCAN+rVV10 on a slab", "program": "dft", "known_error": "In our r²SCAN tests, work functions were 0.2 eV too low on average and up to 0.7 (37 faces of 16 crystals), and five elements' mean surface energies within 21% of measurement; compounds' are untested."}, "notes": ["The surface stress is rough: in our test on one face of a metal, it went from 0.8 to 1.9 N/m with the mesh and the thickness.", "The cut leaves half of one plane on each side, and a face that ends in a whole plane can have very different values.", "The cut breaks 21.3 Pb–Te (3.43 Å) bonds per nm², for the two new faces together.", "The slab is bare and stoichiometric. A learned potential (PET-OMat) chose its cut and starting positions, from which r²SCAN+rVV10 relaxed it, with its middle held. A reconstruction may have been missed, and no other thickness was tried.", "The values leave out spin–orbit coupling."], "caution": "Some of these results are doubtful; see the notes after them.", "structure": {"cell": {"a": 3.96}, "sites": [["Pb", "1a", 0, 0, 0], ["Te", "1b", 0.5, 0.5, 0.5]], "relaxed_in": "r²SCAN+rVV10", "starting_structure": "a calculated one from the Materials Project", "slab": {"atoms": 48, "thickness_A": 15.8, "surface_cell": {"a": 5.6, "b": 16.8, "gamma": 90.0}}}, "values": {"surface_energy_J_per_m2": null, "work_function_eV": 4.56, "tensile_surface_stress_averaged_over_directions_N_per_m": -0.2, "outer_atoms_move_out_from_slab_middle_A": {"Pb": -0.03}}, "measured": ["Measured on PbTe (cubic, Fm-3m): work function 5 eV (298 K)."], "ground_state": {"method": "r²SCAN+rVV10", "program": "dft", "energy_above_hull_meV_per_atom": 253, "magnetic_order": "none"}, "notes_on_the_results": {"notes": ["Relaxed in a learned potential, the crystal would itself distort in this face's cell. That may have lowered the surface energy by up to 0.12 J/m², so it isn't given as a value. The slab's free planes may have distorted too, so its other values are less sure.", "The atoms of so soft a crystal can stay where the learned potential left them, with forces under the limit, so the outer atoms' moves are unsure.", "Another cut of this face, which the learned potential puts about as low or lower, wasn't calculated to the end or failed a check.", "The remaining notes are on the crystal's structure and ground state.", "The crystal lies 253 meV per atom above another structure of this formula, a measured one (COD 9011358) in space group Fm-3m.", "Spin–orbit coupling takes the ground state's density of states at the Fermi level from 0.58 to 0.78 per eV per atom. So large a change may come from a sharp peak, and is then unreliable."]}, "run_times": {"this_property": ["The learned potential PET-OMat, first guess at the structure, which DFT may not use (2 atoms): 9 s on 4 vCPUs (AMD EPYC).", "The learned potential PET-OMat, screening and relaxations of candidate slabs, 3 runs (at most 112 atoms): from 23 s (1 face) to 1.9 min (8 faces) on 16 vCPUs (Intel Xeon), summing to 3.5 min.", "r²SCAN+rVV10 relaxation in a fixed cell, 4 runs (cell with vacuum): from 12 s (16 atoms, 49 k-points, 4 steps) to 5.8 min (48 atoms, 20 k-points, 12 steps) on 16 vCPUs (AMD EPYC), summing to 8.1 min.", "r²SCAN+rVV10 single point, 5 runs: from 11 s (16 atoms, 100 k-points, cell with vacuum) to 1.9 min (48 atoms, 35 k-points, cell with vacuum) on 16 vCPUs (AMD EPYC), summing to 4.6 min.", "r²SCAN+rVV10 single point, 3 runs: from 16 s (4 atoms, 1,700 k-points) to 2.1 min (20 atoms, 80 k-points, cell with vacuum) on 4 vCPUs, summing to 3.4 min.", "Together these used 4.6 vCPU-hours.", "These runs were for 4 cuts of its faces together."]}}